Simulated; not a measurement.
{"formula": "K2TlGdI6", "space_group": "C2", "property": "effective masses", "method": {"name": "r²SCAN+rVV10 without spin–orbit coupling or phonons, as the bare bands' conductivity masses, averaged over each edge's carriers at 300 K", "program": "The DFT code and BoltzTraP2 26.3.1"}, "notes": ["A carrier's mass is the harmonic mean over directions.", "The distance to the next band is the least at one k-point, among the states within 0.1 eV of the edge.", "A density-of-states mass is that of one band with both spins which would hold as many carriers.", "Spin–orbit coupling on its heavy atoms can change the masses markedly.", "The moments are held in their order, which a real crystal may have lost at 300 K. Another order, even of nearly the same energy, can halve or double a heavy mass.", "Values are capped at 50 mₑ. A heavier mass is only rough, and the interpolation's noise can make it far too light.", "Coordinates of k are in the reciprocal axes of the conventional cell.", "The remaining notes are on the crystal's structure and ground state.", "Without spin–orbit coupling, the gap in r²SCAN+rVV10 of a halide of Tl or Pb is typically about 10% too narrow.", "With spin–orbit coupling a gap in r²SCAN+rVV10 is usually too narrow, so it needn't be nearer the real one than the gap without.", "r²SCAN+rVV10 can choose the wrong magnetic order, or give one to a crystal that really has none."], "caution": "Some of these results are doubtful; see the notes after them.", "values": {"electron_mass_mₑ": "over 50", "electron_masses_by_direction_mₑ": {"at 19° from the normal to the bc plane": "over 50", "along b": "over 50", "at 19° from c": "over 50"}, "electron_density_of_states_mass_mₑ": 27, "effective_density_of_conduction_states_at_300_K_per_cm3": 3.4e+21, "conduction_bottom_at": "zone-boundary point k = (0.5, 0.5, 0)", "distance_to_the_next_conduction_band_of_its_spin_eV": 0.03, "distance_to_the_conduction_bottom_of_the_other_spin_eV": 0.86, "hole_mass_mₑ": 2.8, "hole_masses_by_direction_mₑ": {"at 8° from c": 1.5, "along b": 3.1, "at 8° from the normal to the bc plane": 9.3}, "hole_density_of_states_mass_mₑ": 4.0, "effective_density_of_valence_states_at_300_K_per_cm3": 2e+20, "valence_top_at": "near k = (0.37, 0, 0.21)", "distance_to_the_next_valence_band_of_its_spin_eV": 0.15, "distance_to_the_valence_top_of_the_other_spin_eV": 0.03}, "structure": {"cell": {"a": 8.471, "b": 14.512, "c": 8.024, "beta": 111.75}, "sites": [["K", "2a", 0, 0, 0], ["K", "2a", 0, 0.3334, 0], ["Tl", "2b", 0, 0.8435, 0.5], ["Gd", "2a", 0, 0.665, 0], ["I", "4c", 0.2112, 0.6651, 0.7604], ["I", "4c", 0.2363, 0.813, 0.2398], ["I", "4c", 0.2326, 0.5185, 0.2441]], "relaxed_in": "r²SCAN+rVV10", "starting_structure": "a calculated one, made by putting other elements into a structure from the Materials Project or the Crystallography Open Database and relaxing it with the learned potential PET-OMat"}, "ground_state": {"method": "r²SCAN+rVV10", "program": "dft", "energy_above_hull_meV_per_atom": 43, "magnetic_order": "ferromagnetic", "kind_of_order_is_decided_in_this_method": false}, "notes_on_the_results": {"notes": ["Electrons, whose edge lies at the zone-boundary point k = (0.5, 0.5, 0): 2000 mₑ at 19° from the normal to the bc plane, 2200 along b and 3300 at 19° from c, with a harmonic mean of 2400. Their density-of-states mass, that of one band with both spins which would hold as many carriers as all their valleys do, is 26.5 mₑ. At the edge's own wavevector, the next band of its spin lies 0.05 eV higher. Among the states within 0.1 eV of the edge, that vertical distance falls to about 0.03 eV. The other spin's edge lies about 0.86 eV higher.", "HSE06 puts the conduction bottom at zone-boundary point k = (0, 1, 0), so the electrons' masses may differ from these.", "The conduction bottom is probably gadolinium's empty 4f level, as it chiefly was in 161 of the 162 similar crystals with such heavy electrons whose edges we analysed. The electrons' masses then depend strongly on where that level falls, and in one repeat a second code's was nearly three times as heavy.", "The remaining notes are on the crystal's structure and ground state.", "The magnetic order is undecided, since the lowest states are too close to rank with confidence. The spins lie 8.0 Å or more apart and hardly couple, so they would be paramagnetic at all but the lowest temperatures."], "on_the_method": {"known_error": "We have no test on magnets or on bands as narrow as its electrons', whose masses depend strongly on the functional, and whose real carriers often hop as small polarons."}}, "run_times": {"this_property": ["r²SCAN+rVV10 single point with band energies, 7 runs (10 atoms, 96 k-points, spin-polarised): from 14 s (bands at 1 k-point) to 4.5 min (bands at 320 k-points) on 16 vCPUs, summing to 9.8 min.", "BoltzTraP2, band interpolation and Boltzmann transport (10 atoms, 17 bands, 552 irreducible k-points): 24 s on 4 vCPUs (AMD EPYC).", "Together these used 2.6 vCPU-hours."]}}